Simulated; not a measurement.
{"formula": "AgAu12Zn3", "space_group": "P4/mmm", "property": "plasma frequency and Fermi velocity", "method": {"name": "r²SCAN", "program": "The DFT code and BoltzTraP2 26.3.1", "known_error": "In our tests on 28 metals, its plasma frequencies missed the measured ones by 13% in the median and were mostly too high, most of all in the magnets Fe and FeSn, at 1.7 and 2.6 times the measured."}, "notes": ["BoltzTraP2 interpolated the bands from 3570 irreducible k-points. The sums over the Fermi surface are at 300 K, without spin–orbit coupling. The plasma frequency is Drude's, unscreened. All electrons are taken to have one mean free path λ, which isn't calculated. Correlations that make electrons heavier are left out."], "values": {"plasma_frequency_eV": 7.19, "rms_fermi_velocity_1e5_m_per_s": 10.6, "resistivity_times_mean_free_path_1e-16_ohm_m2": 10.4, "lowest_plasma_frequency_eV": 6.97, "highest_plasma_frequency_eV": 7.3, "resistivity_times_mean_free_path_along_best_axis_1e-16_ohm_m2": 10.1, "resistivity_times_mean_free_path_along_worst_axis_1e-16_ohm_m2": 11.1}, "structure": {"cell": {"a": 4.079, "c": 16.202}, "sites": [["Ag", "1a", 0, 0, 0], ["Au", "1c", 0.5, 0.5, 0], ["Au", "1d", 0.5, 0.5, 0.5], ["Au", "2h", 0.5, 0.5, 0.2535], ["Au", "4i", 0, 0.5, 0.1298], ["Au", "4i", 0, 0.5, 0.3765], ["Zn", "1b", 0, 0, 0.5], ["Zn", "2g", 0, 0, 0.2502]], "relaxed_in": "r²SCAN", "starting_structure": "a calculated one from the Alexandria database"}, "ground_state": {"method": "r²SCAN", "program": "dft", "energy_above_hull_meV_per_atom": 19, "magnetic_order": "none"}, "notes_on_the_results": {"notes": ["The plasma frequency is 7.30 eV in the ab plane and 6.97 along c, with a root mean square of 7.19. On their own k-mesh, these sums have 0.30 states per eV and atom at the Fermi level.", "The resistivity times λ is 10.1 × 10⁻¹⁶ Ω m² in the ab plane and 11.1 along c, with a harmonic mean of 10.4."]}, "run_times": {"this_property": ["r²SCAN single point with band energies, 18 runs (16 atoms, 196 k-points): from 19 s (bands at 40 k-points) to 82 s (bands at 595 k-points) on 16 vCPUs, summing to 17 min.", "BoltzTraP2, band interpolation and Boltzmann transport, 5 runs (16 atoms, 10 bands): from 12 s (40 irreducible k-points) to 26 s (1,309 irreducible k-points) on 4 vCPUs (AMD EPYC), summing to 87 s.", "BoltzTraP2, band interpolation and Boltzmann transport (16 atoms, 10 bands, 3,570 irreducible k-points): 1.8 min on 32 vCPUs (AMD EPYC).", "Together these used 5.6 vCPU-hours."]}}